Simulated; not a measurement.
{"material": "amorphous Zn₅₈In₄₂ oxide", "family": "amorphous oxide semiconductors", "design": {"base": "Zn", "second": "In", "second_percent": 42, "third": null, "third_percent": 0, "fourth": null, "fourth_percent": 0}, "nominal_atomic_percent": {"In": 19.0, "O": 54.75, "Zn": 26.24}, "method": "One cell of this glass, which learned potentials quenched from the melt and DFT then relaxed. One cell's values scatter about the glass's. Springs kept the hot anions from pairing. So fast a quench leaves more disorder than a real glass has, and the composition may really crystallise or unmix. VASP then calculated the cells in r²SCAN+rVV10 at one k-point, without spin. A cell counts as relaxed if no force is over 0.15 eV/Å. A learned potential proposes how the ions follow a strain or a field, and directions in which it slides are pinned. That can leave one cell's modulus a fifth too high. The moduli are Voigt's averages, an upper bound. Neighbours are counted within 1.32 times the cation's usual distance to its three nearest anions, and their means are over the cations. The mean bond length averages each kind of bond's median. The formation energy is from the elements' crystals and molecules, whose runs had their own cutoff and k-meshes, with no correction. The electrons' responses are plain r²SCAN's. ε∞ is from our DFT code, by perturbation theory on a 3×3×3 mesh, with the cells as VASP had relaxed them. The ions' part of κ is VASP's, with Born charges from a finite field at one k-point. The spectrum is VASP's, of independent electrons on a 3×3×3 mesh, with the empty bands raised by HSE06's shift. Tauc's line is fitted where α is 30,000 to 200,000 per cm, and no gap is given where it ends well below the cells' lowest transitions. The index is at 633 nm, from our DFT code's ε∞, with that spectrum's dispersion.", "check_against_measurements": {"summary": "Against measurements on dense films and bulk glasses of oxides and oxynitrides, this method's mean error, and its root-mean-square error in a change, were: density 1% low and 5% (45 cases); Young's modulus 18% low and 21% (29 cases); index 1% high and 3% (34 cases); dielectric constant κ 3% low and 37% (76 cases); Tauc gap 13% low and 23% (31 cases, and 1 with no value). Over amorphous materials of all sorts, they were 1% high and 2% for 50 bond lengths, and 1% high and 13% for 53 coordination numbers. No formation energy or thermal conductivity was compared. Those cases had ε∞ from VASP's finite field at one k-point, so the index and κ with our DFT code's ε∞ haven't been compared with measurements.", "properties": {"density": {"bar": "met", "least_change_taken_as_resolved": "12%"}, "Young's modulus": {"bar": "missed, with an error in a change of 21% (23% among films), against a bar of 11% and 64% for predicting no change", "least_change_taken_as_resolved": "26%"}, "refractive index": {"bar": "missed, with an error in a change of 4.1% among films, against a bar of 3.5% and 19% for predicting no change", "least_change_taken_as_resolved": "7%"}, "dielectric constant κ": {"bar": "missed, with an error in a change of 37% (45% among films), against a bar of 15% and 90% for predicting no change", "least_change_taken_as_resolved": "57%"}, "mean bond length": {"bar": "missed, with an error in a change of 2.7% among films, against a bar of 2% and 22% for predicting no change", "least_change_taken_as_resolved": "4%"}, "mean coordination number": {"bar": "missed, with an error in a change of 13% (15% among films), against a bar of 10% and 69% for predicting no change", "least_change_taken_as_resolved": "17%"}}}, "atoms_in_the_cell": {"In": 20, "O": 57, "Zn": 27}, "density_g_per_cm3": 6.305, "youngs_modulus_gpa": 111.757, "mean_coordination": 4.83, "mean_bond_length_angstrom": 2.073, "formation_energy_ev_per_atom": -1.652, "static_dielectric_constant": 14.596, "refractive_index": 2.221, "bulk_modulus_gpa": 117.46, "shear_modulus_gpa": 41.656, "electronic_dielectric_constant": 4.539, "hse06_gap_between_levels_at_gamma_ev": 2.171, "failures": [], "structure_from_the_learned_potential": {"cubic_cell_side_angstrom": 10.976, "positions_angstrom": {"In": [[0.716, 2.426, 1.203], [9.077, 7.683, 7.417], [9.566, 7.3, 10.43], [0.057, 4.436, 9.714], [6.986, 10.873, 2.636], [3.341, 1.33, 3.467], [6.162, 7.308, 9.551], [5.299, 2.04, 8.218], [10.421, 1.534, 7.853], [1.701, 7.301, 1.2], [10.812, 3.567, 4.803], [3.381, 4.963, 9.614], [6.665, 8.245, 5.338], [8.194, 5.597, 4.8], [8.261, 2.162, 10.568], [10.901, 9.948, 2.214], [2.618, 6.138, 4.028], [7.525, 2.385, 5.716], [2.462, 4.12, 6.643], [8.253, 4.605, 7.949]], "O": [[7.168, 7.103, 3.7], [1.591, 3.024, 10.206], [2.044, 10.572, 2.803], [0.378, 7.999, 2.913], [6.297, 0.801, 6.785], [3.679, 0.556, 10.783], [9.081, 1.013, 6.386], [6.118, 6.723, 0.675], [2.522, 8.512, 8.095], [3.351, 6.587, 0.032], [1.646, 5.266, 8.352], [3.273, 7.813, 2.684], [6.797, 9.572, 0.962], [9.7, 5.906, 8.679], [8.964, 6.535, 1.319], [2.278, 7.797, 5.274], [7.22, 6.369, 6.632], [9.07, 3.918, 6.007], [4.018, 5.532, 5.9], [8.013, 8.21, 9.301], [10.042, 3.51, 0.462], [1.284, 4.961, 5.16], [6.855, 5.261, 9.387], [8.735, 0.369, 9.282], [0.299, 9.816, 5.71], [5.007, 8.818, 6.52], [10.733, 8.496, 8.559], [5.258, 1.429, 2.373], [3.533, 2.73, 5.118], [5.014, 9.143, 9.578], [0.968, 2.418, 6.55], [4.404, 3.991, 0.22], [9.943, 9.166, 0.405], [3.372, 10.919, 5.073], [7.314, 3.556, 1.101], [0.498, 0.416, 0.709], [6.15, 1.533, 10.096], [6.669, 4.002, 4.403], [9.441, 3.073, 8.899], [0.864, 0.259, 8.685], [3.579, 0.721, 7.912], [8.423, 0.842, 1.196], [1.845, 9.046, 0.01], [1.456, 5.456, 2.258], [8.137, 9.327, 6.439], [4.519, 6.467, 8.453], [0.5, 6.405, 10.596], [9.591, 4.793, 3.417], [6.028, 9.835, 4.102], [0.001, 2.208, 3.243], [2.687, 2.488, 1.892], [3.823, 3.512, 8.156], [6.541, 3.509, 7.265], [9.239, 10.36, 3.386], [7.664, 1.591, 3.798], [9.751, 6.98, 5.557], [4.238, 5.187, 2.992]], "Zn": [[4.144, 9.845, 7.955], [8.367, 10.171, 10.839], [4.781, 4.187, 4.599], [3.053, 4.375, 1.688], [5.21, 10.693, 5.602], [0.232, 10.026, 10.119], [9.485, 10.363, 5.3], [7.379, 7.651, 1.857], [10.511, 6.298, 2.682], [5.538, 5.267, 7.251], [6.587, 2.901, 2.776], [2.788, 9.25, 4.043], [5.521, 10.635, 10.694], [2.397, 1.393, 9.422], [7.84, 10.842, 7.648], [4.552, 2.106, 0.623], [4.618, 6.809, 1.801], [2.44, 10.671, 0.934], [0.309, 7.976, 5.04], [9.354, 1.362, 2.876], [3.298, 8.243, 9.94], [1.025, 9.639, 7.427], [6.197, 4.796, 0.155], [8.881, 4.573, 1.592], [3.607, 7.386, 6.759], [1.06, 7.073, 8.678], [2.531, 1.224, 6.286]]}}, "structure_relaxed_by_dft": {"cubic_cell_side_angstrom": 10.942, "positions_angstrom": {"In": [[0.723, 2.428, 1.2], [9.04, 7.668, 7.393], [9.534, 7.27, 10.402], [0.06, 4.427, 9.679], [6.968, 10.835, 2.625], [3.313, 1.319, 3.461], [6.149, 7.285, 9.514], [5.278, 2.036, 8.202], [10.375, 1.515, 7.839], [1.692, 7.281, 1.202], [10.774, 3.54, 4.793], [3.352, 4.945, 9.589], [6.624, 8.214, 5.318], [8.164, 5.575, 4.784], [8.24, 2.153, 10.534], [10.861, 9.922, 2.201], [2.614, 6.122, 4.022], [7.498, 2.372, 5.698], [2.439, 4.104, 6.622], [8.23, 4.598, 7.921]], "O": [[7.135, 7.068, 3.686], [1.612, 3.039, 10.174], [2.022, 10.548, 2.798], [0.38, 7.977, 2.903], [6.267, 0.8, 6.766], [3.682, 0.547, 10.744], [9.046, 1.012, 6.36], [6.109, 6.715, 0.667], [2.514, 8.484, 8.078], [3.343, 6.559, 0.048], [1.633, 5.25, 8.311], [3.265, 7.802, 2.685], [6.775, 9.531, 0.96], [9.683, 5.904, 8.638], [8.949, 6.505, 1.323], [2.254, 7.765, 5.275], [7.192, 6.352, 6.623], [9.039, 3.908, 5.997], [3.993, 5.519, 5.87], [7.988, 8.214, 9.277], [10.017, 3.498, 0.459], [1.269, 4.945, 5.136], [6.88, 5.257, 9.382], [8.731, 0.371, 9.24], [0.308, 9.815, 5.668], [4.979, 8.786, 6.492], [10.694, 8.492, 8.515], [5.233, 1.404, 2.382], [3.51, 2.718, 5.102], [5.01, 9.112, 9.541], [0.949, 2.413, 6.538], [4.395, 3.971, 0.202], [9.917, 9.124, 0.408], [3.344, 10.877, 5.073], [7.283, 3.526, 1.094], [0.497, 0.426, 0.692], [6.146, 1.525, 10.065], [6.648, 3.987, 4.401], [9.416, 3.071, 8.873], [0.875, 0.261, 8.646], [3.569, 0.731, 7.892], [8.401, 0.832, 1.186], [1.839, 9.021, 0.012], [1.446, 5.431, 2.254], [8.103, 9.296, 6.41], [4.506, 6.434, 8.437], [0.506, 6.385, 10.559], [9.551, 4.754, 3.408], [5.996, 9.798, 4.078], [0.03, 2.177, 3.24], [2.685, 2.479, 1.886], [3.829, 3.526, 8.115], [6.526, 3.489, 7.256], [9.189, 10.306, 3.361], [7.65, 1.584, 3.785], [9.711, 6.96, 5.533], [4.235, 5.176, 2.976]], "Zn": [[4.133, 9.825, 7.924], [8.341, 10.119, 10.787], [4.764, 4.169, 4.582], [3.055, 4.362, 1.67], [5.191, 10.675, 5.574], [0.228, 9.997, 10.075], [9.448, 10.338, 5.271], [7.373, 7.64, 1.852], [10.481, 6.266, 2.694], [5.503, 5.226, 7.229], [6.552, 2.891, 2.77], [2.764, 9.226, 4.048], [5.518, 10.592, 10.668], [2.387, 1.385, 9.402], [7.804, 10.797, 7.623], [4.551, 2.095, 0.626], [4.615, 6.804, 1.798], [2.442, 10.638, 0.934], [0.297, 7.957, 5.02], [9.335, 1.363, 2.855], [3.298, 8.224, 9.918], [1.036, 9.609, 7.384], [6.175, 4.788, 0.168], [8.842, 4.551, 1.585], [3.59, 7.353, 6.748], [1.051, 7.059, 8.64], [2.495, 1.209, 6.279]]}}, "run_times": ["r²SCAN response to a field in our DFT code, 4 runs (97 to 104 atoms): 32 to 43 s each on one H100."]}